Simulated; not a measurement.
{"formula": "CaYNi2In4", "space_group": "Amm2", "property": "orbital make-up of the electronic states", "method": {"name": "r²SCAN, with Löwdin's projections of the states", "program": "our DFT code", "known_error": "In our tests on 61 crystals, our DFT code and VASP agreed within 0.05 eV on a centre and 1 point on a share nine times in ten, but another choice of orbitals often changes a share by 10 to 60% of itself, and typically moves a centre by 0.1 eV, or by 0.3 for an early metal's d and 0.7 for a metal's p."}, "notes": ["Our DFT code projects the states on free atoms' orbitals, made orthogonal by Löwdin's method, and our own script averages over energy, so counts and shares are approximate.", "A shell's centre is the mean energy of the middle 80% of its filled states, over all its element's atoms, and its marks are the means around their 10% and 90% points. Its count includes its share of the bonds, so a formally empty shell has one too.", "Energies are from the Fermi level, and states are counted down to −12 eV, or −17 for Y 4d, In 5s and In 5p. A shell may have gaps between its marks, so its centre is a mean and needn't be a level. Weight in a distant band can pull a mark far out, and the centre too.", "Densities of states are of both spins, and are converged to about 5%, except beside narrow peaks and in dips. Those at the Fermi level are averaged over about 0.1 eV, so beside a steep edge they take in its tail.", "The rest of the states lies in shells that aren't named, such as most elements' outer s, or in no orbital, as between the atoms. Most metals' empty p shells aren't projected on, so their neighbours' counts and shares take in part of that weight.", "The empty d shell of Ca is projected on for the shares, and not for the counts.", "The d shells of Ca and Y are wide enough to take in part of the neighbours' states, so their weight in the filled states and at the Fermi level can be too high.", "These states are calculated without spin–orbit coupling, which would split In 5p."], "structure": {"cell": {"a": 7.442, "b": 4.296, "c": 10.465}, "sites": [["Ca", "2a", 0, 0, 0], ["Y", "2b", 0.5, 0, 0.1275], ["Ni", "2a", 0, 0, 0.2791], ["Ni", "2b", 0.5, 0, 0.8481], ["In", "4c", 0.1992, 0, 0.712], ["In", "4c", 0.3015, 0, 0.4161]], "relaxed_in": "r²SCAN", "starting_structure": "a calculated one from the Open Quantum Materials Database"}, "values": {"filled_shells": {"Y 4d": {"electrons_per_atom": 2.1, "centre_eV": -2.23, "lower_mark_eV": -6.0, "upper_mark_eV": -0.3}, "Ni 3d": {"electrons_per_atom": 8.9, "centre_eV": -1.62, "lower_mark_eV": -2.5, "upper_mark_eV": -0.9}, "In 5s": {"electrons_per_atom": 1.2, "centre_eV": -5.86, "lower_mark_eV": -8.4, "upper_mark_eV": -2.0}, "In 5p": {"electrons_per_atom": 2.4, "centre_eV": -2.77, "lower_mark_eV": -6.6, "upper_mark_eV": -0.5}}, "states_at_the_fermi_level_per_eV_per_atom": 0.46, "mean_states_per_eV_per_atom_in_ranges_from_the_fermi_level": {"−1.5 to 0 eV": 0.95, "−0.3 to 0 eV": 0.52, "0 to 0.3 eV": 0.44, "0 to 1.5 eV": 0.4}, "shares_at_the_fermi_level_percent": {"In 5p": 39, "Ni 3d": 21, "Y 4d": 20, "Ca 3d": 9, "In 5s": 5, "the rest": 8}, "states_at_the_fermi_level_per_eV_per_atom_of_its_element": {"Ca 3d": 0.32, "Y 4d": 0.73, "Ni 3d": 0.38, "In 5s": 0.043, "In 5p": 0.36}}, "ground_state": {"method": "r²SCAN", "program": "our DFT code", "energy_above_hull_meV_per_atom": 22, "magnetic_order": "none"}, "notes_on_the_results": {"notes": ["Within 1.5 eV of the Fermi level the density of states, per eV and atom and averaged over about 0.1 eV, is highest (2.93) at the lower end of that range. Within 1.5 eV of the Fermi level it is lowest (0.26) at +0.70 eV."]}, "run_times": {"this_property": ["Our DFT code, r²SCAN single point with density of states, 2 runs (8 atoms, 405 k-points, 2,601-point k-mesh for the density of states): 55 to 57 s each on 16 vCPUs (AMD EPYC).", "Of these, the runs added for the analysis of the shells (methods run: r²SCAN) used 15 vCPU-minutes.", "Of these, the runs added for the analysis of the Fermi level (methods run: r²SCAN) used 15 vCPU-minutes.", "A calculation may also rest on runs that weren't added for it."]}}